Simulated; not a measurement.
{"formula": "AgRhSe2", "space_group": "P6_3/mmc", "property": "effective masses", "method": {"name": "r²SCAN without spin–orbit coupling or phonons, as the bare bands' conductivity masses, averaged over each edge's carriers at 300 K", "program": "The DFT code and BoltzTraP2 26.3.1", "known_error": "We have no test on the edges of a gap that may lie between d levels, whose masses depend strongly on the functional."}, "notes": ["A carrier's mass is the harmonic mean over directions.", "The distance to the next band is the least at one k-point, among the states within 0.1 eV of the edge.", "Coordinates of k are in the reciprocal axes of the conventional cell.", "The remaining notes are on the crystal's structure and ground state.", "r²SCAN puts Cu's and Ag's filled d levels too high, so such a compound's gap is typically 0.6 to 1.1 eV too narrow, and can close."], "caution": "Some of these results are doubtful; see the notes after them.", "values": {"electron_mass_mₑ": 0.26, "electron_masses_by_direction_mₑ": {"in the ab plane": 0.28, "along c": 0.23}, "electron_density_of_states_mass_mₑ": 0.86, "effective_density_of_conduction_states_at_300_K_per_cm3": 2e+19, "conduction_bottom_at": "near k = (0.31, 0, 0)", "distance_to_the_next_conduction_band_eV": 1.07, "hole_mass_mₑ": 1.8, "hole_masses_by_direction_mₑ": {"in the ab plane": 2.7, "along c": 1.1}, "hole_density_of_states_mass_mₑ": 5.3, "effective_density_of_valence_states_at_300_K_per_cm3": 3.1e+20, "valence_top_at": "near k = (0.1, 0.08, 0)", "distance_to_the_next_valence_band_eV": 0.0}, "structure": {"cell": {"a": 3.704, "c": 15.034}, "sites": [["Ag", "2c", "1/3", "2/3", 0.25], ["Rh", "2a", 0, 0, 0], ["Se", "4f", "1/3", "2/3", 0.0842]], "relaxed_in": "r²SCAN", "starting_structure": "a calculated one from the Alexandria database"}, "ground_state": {"method": "r²SCAN", "program": "dft", "energy_above_hull_meV_per_atom": 32, "magnetic_order": "none"}, "notes_on_the_results": {"notes": ["HSE06 puts the valence top at Γ, so the holes' masses may differ from these.", "The gap of these bands, 0.41 eV, is well under HSE06's with spin–orbit coupling, 0.78, but HSE06 can overstate the gaps of such compounds, so either may be the nearer."]}, "run_times": {"this_property": ["r²SCAN single point with band energies, 2 runs (8 atoms, 162 k-points): 10 s (bands at 2 k-points) and 11 s (bands at 32 k-points) on 4 vCPUs (AMD EPYC).", "r²SCAN single point with band energies, 5 runs (8 atoms, 162 k-points): from 9 s (bands at 160 k-points) to 17 s (bands at 320 k-points) on 16 vCPUs (AMD EPYC), summing to 58 s.", "BoltzTraP2, band interpolation and Boltzmann transport (8 atoms, 5 bands, 577 irreducible k-points): 31 s on 4 vCPUs (AMD EPYC).", "Together these used 19 vCPU-minutes."]}}